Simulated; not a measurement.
{"material": "HfW₂ on AlN(0001)", "family": "contacts to nitride semiconductors", "design": {"semiconductor": "AlN", "face": "(0001)", "contact": "HfW2"}, "name": "HfW₂ on AlN(0001)", "semiconductor": "AlN", "semiconductor_face": "(0001)", "contact": "HfW2", "contact_structure": "relaxed from COD 1538989", "contact_space_group": "Fd-3m", "spin": "none, so any magnetic order is left out", "terminating_element": null, "segregated_element": null, "method": "Periodic cells of alternating semiconductor and contact, each with two interfaces and its own orientation of the contact, which takes the strain. The learned potential PET-MAD chose each cell's endings and arrangement. Our DFT code then relaxed all but the semiconductor's middle in r²SCAN (PAW, 480 eV). A barrier joins r²SCAN's Fermi level to the bulk's HSE06 band edges through the electrostatic potential in that middle, with spin–orbit coupling in the valence edge. It is the named face's, and the interface energy is the mean of that face's and the opposite one's. The interface energy is against the bulk semiconductor and the strained contact, whose strain energy is the learned potential's, at the chemical potentials given, which are in the middle of any range that is left free, and against the pure element for any added atoms. That with no reservoir has each cell at the potentials that favour it least, of those that the two crystals allow. A relaxation has settled once its forces are under 0.12 eV/Å and the next step promises under 0.03 eV, or once they are under 0.35 eV/Å and two steps have gained under 0.03 eV.", "check_against_measurements": {"summary": "This method failed its comparison with measurements on such contacts. Against published electron barriers of 13 contacts on GaN and AlN, it was 1.16 eV off (root mean square), though studies of n-type and p-type layers differ by more than that among themselves. Within one study, the difference between two contacts was 1.00 eV off, which is worse than the 0.42 eV of predicting none. AlGaN₂, BN, most compounds and interface energies are unchecked. That comparison came before the search was made to favour stoichiometric faces, and a rerun of most of its cases was still worse than predicting none. The calculated gaps of GaN and AlN are 3.15 and 5.61 eV, against a measured 3.43 (Liu et al., MRS Proceedings) and 6.02 (Physical Review B 82, 075208, 2010). So these values are this method's, and aren't known to be a real contact's.", "properties": {}}, "notes": ["with one cell, the barrier is that of the arrangement found, and another search could give a different one", "on this polar face the barrier is rough, as the potential's slope in the semiconductor's middle is followed in a straight line to the face", "every interface is clean and at 0 K; the search lets the outer 3 to 4 Å of each crystal mix, which for a reactive metal can take up most or all of the contact, as that may be only 11 Å thick", "the search is short and can miss the lowest arrangement, and the barriers have no image lowering or band bending", "the k-mesh is shifted to leave out the zone's centre, so states at a band's very edge aren't sampled; a negative barrier means that the Fermi level lies in the band, and its size is rough", "VASP supplied the band edges' small steps from the k-mesh to the true extrema, and the spin–orbit shift", "in choosing the cells, any more or less N than a stoichiometric face has was priced at whichever end of the semiconductor's range of chemical potentials favours it least", "the search could add or remove outer atoms, so the element that meets the contact needn't be the one that usually ends this face"], "electron_barrier_eV": 3.08, "hole_barrier_eV": 2.53, "hse06_band_gap_eV": 5.61, "interface_energy_J_per_m2": 1.87, "interface_energy_with_no_reservoir_J_per_m2": 1.98, "values_are": "means over the cells", "cells_without_a_result": 0, "barrier_standard_error_eV": 0.27, "barrier_standard_error_is": "from the 0.27 eV by which such a contact's cells usually scatter", "chemical_potentials_against_the_elements_eV": {"Al": -1.63, "N": -1.63, "Hf": -0.25, "W": -0.12}, "cells": [{"contact_face": "(111)", "contact_strains_percent": [0.3, 0.3], "area_angstrom2": 25.1, "formula": "Al27Hf8N27W13", "electron_barrier_eV": 3.08, "hole_barrier_eV": 2.53, "interface_energy_J_per_m2": 1.87, "rough_electron_barrier_at_the_opposite_face_eV": 1.12, "k_mesh": [6, 6, 1], "largest_force_eV_per_angstrom": 0.059, "relaxation_settled": true, "thickest_mixed_layer_angstrom": 0.0, "contact_atoms": 21, "contact_atoms_over_3.6_angstrom_from_the_semiconductors": 15, "structure_from_the_learned_potential": {"lattice_angstrom": [[0.0, 5.38, 0.0], [-4.659, -2.69, 0.0], [-0.01, 1.794, 37.815]], "species": ["W", "W", "W", "Hf", "W", "Hf", "N", "N", "N", "Al", "Al", "Al", "N", "N", "N", "Al", "Al", "Al", "N", "N", "N", "Al", "Al", "Al", "N", "N", "N", "Al", "Al", "Al", "N", "N", "N", "Al", "Al", "Al", "N", "N", "N", "Al", "Al", "Al", "N", "N", "N", "Al", "Al", "Al", "N", "N", "N", "Al", "Al", "Al", "N", "N", "N", "Al", "Al", "Al", "Hf", "W", "Hf", "W", "W", "W", "Hf", "W", "Hf", "W", "W", "W", "Hf", "W", "Hf"], "cartesian_positions_angstrom": [[-0.763, 4.941, -14.322], [-0.776, 2.24, -14.322], [-3.089, 0.889, -14.319], [-3.099, 3.585, -12.703], [-1.557, 0.894, -12.047], [0.0, 3.584, -11.892], [-3.126, 0.034, -10.342], [-1.511, 2.69, -10.341], [-0.02, 5.34, -10.339], [-4.639, -0.945, -9.657], [-3.074, 1.831, -9.656], [-1.601, -0.892, -9.654], [-4.654, -0.904, -7.804], [-3.102, 1.8, -7.803], [-1.561, -0.898, -7.802], [-0.002, 5.376, -7.159], [-1.55, 2.689, -7.158], [-3.109, 0.002, -7.158], [-3.107, 0.0, -5.291], [-0.001, -0.002, -5.292], [-1.552, 2.689, -5.291], [-0.0, 1.792, -4.661], [-1.554, 4.482, -4.662], [-3.106, 1.793, -4.662], [0.0, 1.793, -2.781], [-1.553, 4.483, -2.781], [-3.106, 1.793, -2.781], [-3.106, 0.0, -2.193], [0.0, 0.0, -2.193], [-1.553, 2.69, -2.193], [-3.106, 0.0, -0.294], [0.0, 0.0, -0.294], [-1.553, 2.69, -0.294], [0.0, 1.793, 0.294], [-1.553, 4.483, 0.294], [-3.106, 1.793, 0.294], [0.0, 1.793, 2.193], [-1.553, 4.483, 2.193], [-3.106, 1.793, 2.193], [-3.106, 0.0, 2.781], [0.0, 0.0, 2.781], [-1.553, 2.69, 2.781], [-3.106, 0.0, 4.682], [0.0, -0.0, 4.702], [-1.553, 2.69, 4.694], [0.006, 1.8, 5.258], [-1.562, 4.485, 5.258], [-3.102, 1.785, 5.258], [-4.648, -0.882, 7.18], [-3.099, 1.779, 7.18], [-1.569, -0.894, 7.18], [-4.658, 2.692, 7.688], [-1.553, 2.691, 7.714], [-3.105, 0.002, 7.789], [-4.659, -2.689, 9.574], [-1.554, 2.69, 9.641], [-3.106, 0.001, 9.786], [-0.065, 1.73, 10.235], [-1.465, 4.459, 10.236], [-3.131, 1.883, 10.236], [-3.103, 0.0, 12.288], [-1.553, 2.688, 12.414], [-4.656, 2.69, 13.049], [-0.004, 2.693, 14.728], [-2.323, 4.025, 14.728], [-2.318, 1.352, 14.728], [-4.656, 2.69, 16.366], [-3.104, -0.001, 16.926], [-1.55, 2.689, 17.459], [-1.549, -0.001, 19.111], [-3.88, -1.346, 19.112], [-3.88, 1.344, 19.113], [-1.551, 2.69, 20.765], [-4.658, 2.689, 21.308], [-3.104, -0.002, 21.86]]}, "structure_relaxed_in_r2scan": {"lattice_angstrom": [[0.0, 5.38, 0.0], [-4.659, -2.69, 0.0], [-0.004, 1.78, 37.873]], "species": ["W", "W", "W", "Hf", "W", "Hf", "N", "N", "N", "Al", "Al", "Al", "N", "N", "N", "Al", "Al", "Al", "N", "N", "N", "Al", "Al", "Al", "N", "N", "N", "Al", "Al", "Al", "N", "N", "N", "Al", "Al", "Al", "N", "N", "N", "Al", "Al", "Al", "N", "N", "N", "Al", "Al", "Al", "N", "N", "N", "Al", "Al", "Al", "N", "N", "N", "Al", "Al", "Al", "Hf", "W", "Hf", "W", "W", "W", "Hf", "W", "Hf", "W", "W", "W", "Hf", "W", "Hf"], "cartesian_positions_angstrom": [[-0.775, 4.953, -14.347], [-0.786, 2.241, -14.345], [-3.092, 0.901, -14.347], [-3.104, 3.597, -12.852], [-1.551, 0.898, -12.005], [-0.002, 3.59, -11.905], [-3.117, 0.052, -10.27], [-1.502, 2.673, -10.267], [-0.039, 5.345, -10.271], [-4.626, -0.939, -9.656], [-3.084, 1.843, -9.656], [-1.607, -0.903, -9.657], [-4.649, -0.903, -7.766], [-3.105, 1.804, -7.766], [-1.563, -0.901, -7.766], [-0.004, 5.376, -7.167], [-1.547, 2.688, -7.168], [-3.107, 0.006, -7.167], [-3.106, 0.001, -5.273], [-0.001, -0.0, -5.273], [-1.552, 2.689, -5.274], [0.0, 1.793, -4.675], [-1.553, 4.483, -4.675], [-3.106, 1.793, -4.675], [0.0, 1.793, -2.781], [-1.553, 4.483, -2.781], [-3.106, 1.793, -2.781], [-3.106, 0.0, -2.193], [0.0, 0.0, -2.193], [-1.553, 2.69, -2.193], [-3.106, 0.0, -0.294], [0.0, 0.0, -0.294], [-1.553, 2.69, -0.294], [0.0, 1.793, 0.294], [-1.553, 4.483, 0.294], [-3.106, 1.793, 0.294], [0.0, 1.793, 2.193], [-1.553, 4.483, 2.193], [-3.106, 1.793, 2.193], [-3.106, 0.0, 2.781], [0.0, 0.0, 2.781], [-1.553, 2.69, 2.781], [-3.106, 0.0, 4.662], [0.0, -0.0, 4.682], [-1.553, 2.69, 4.676], [0.007, 1.801, 5.277], [-1.563, 4.486, 5.277], [-3.103, 1.783, 5.277], [-4.646, -0.882, 7.169], [-3.1, 1.775, 7.169], [-1.571, -0.892, 7.169], [-4.659, 2.69, 7.723], [-1.553, 2.69, 7.746], [-3.106, 0.0, 7.84], [-4.659, -2.689, 9.574], [-1.553, 2.69, 9.623], [-3.106, 0.0, 9.793], [-0.078, 1.723, 10.294], [-1.452, 4.45, 10.294], [-3.127, 1.897, 10.295], [-3.106, -0.0, 12.346], [-1.553, 2.692, 12.499], [-4.656, 2.692, 13.166], [-0.004, 2.692, 14.793], [-2.326, 4.029, 14.792], [-2.323, 1.351, 14.791], [-4.658, 2.69, 16.409], [-3.104, -0.001, 16.982], [-1.552, 2.688, 17.52], [-1.55, -0.002, 19.151], [-3.881, -1.348, 19.156], [-3.881, 1.344, 19.153], [-1.552, 2.687, 20.803], [-4.657, 2.688, 21.329], [-3.104, -0.002, 21.886]]}}], "notes_on_the_results": {"notes": ["the search could add or remove atoms at the chemical potentials given, as if from a reservoir, and the interface energy includes what that gained; had the two crystals been their only source, with pure elements left over, the same cells would give 1.98 J/m², or less if those elements reacted in turn"]}, "run_times": ["structure search with the learned potential PET-MAD (75 atoms): 319 s on 16 vCPUs (Intel Xeon).", "r²SCAN relaxation in our DFT code (75 atoms): 251 s on 16 vCPUs (Intel Xeon).", "r²SCAN single point in our DFT code (75 atoms): 424 s on 16 vCPUs (Intel Xeon)."]}